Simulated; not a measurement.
{"reaction": "Sr(tfac)2 → Sr(tfac) + tfac", "what": "Loss of tfac from bis(trifluoroacetylacetonato)strontium as a radical, in the gas", "ligands": {"tfac": "trifluoroacetylacetonato"}, "about": "Each species is calculated as one uncharged molecule in vacuum, in its lowest form found, whatever its form in a real solid, liquid or vapour. Molecules are chosen to fill series, and some have never been made.", "series": ["Loss of tfac from M(tfac)2 as a radical, in the gas", "Loss of X from SrX2 as a radical, in the gas"], "method": {"program": "The DFT code, in Gaussian basis sets, with all electrons and scalar relativity (X2C).", "structures": "Shapes, conformers and spins were searched with the learned potential OrbMol-v2. The lowest few of each spin were then relaxed in PBE0-D3(BJ), which also gave the harmonic vibrations. That used x2c-TZVPPall on C and H, and the energies' basis on other atoms.", "energies": "Single points on those structures, each with a search for lower electronic states, in x2c-TZVPPall (quadruple zeta from K on) with added diffuse functions, and with no counterpoise correction. Open shells are unrestricted, and so is a singlet where that lowers it. Each species has the spin that is lowest in ωB97M-V, which is the main method. ωB97M(2) is a double hybrid.", "CCSD(T)": "On restricted Hartree–Fock orbitals, in x2c-TZVPPall, plus MP2's change on going to x2c-QZVPPall with added diffuse functions. Hf to Hg instead have cc-pwCVTZ-PP and cc-pwCVQZ-PP, with core potentials. The valence is correlated, with any shells just under it, and the rest is frozen. It isn't extrapolated to a complete basis.", "thermal_terms": "An ideal gas at 1 bar, of rigid rotors with PBE0-D3(BJ)'s unscaled harmonic vibrations. The entropy of modes under about 100 cm⁻¹ is damped by Grimme's formula. Only one conformer counts, so entropies and free energies of floppy molecules are rough. All the methods share these terms, and the spin–orbit shift.", "charges_and_bond_orders": "Intrinsic charges and spin populations come from the DFT code's own form of intrinsic atomic orbitals, and bond orders are Wiberg–Mayer indices in similar orbitals.", "spin_orbit_coupling": "Its shift is that of self-consistent two-component PBE0, in a triple-zeta basis with spin–orbit core potentials on heavy atoms. A light degenerate radical has its first-order lowering instead, and a free F, Cl or Br atom has its hydride's shift plus that lowering (an atom's from the DFT code's built-in PBE atom)."}, "check_against_measurements": "This reaction counts as unchecked, as the check had too few cases like it. On 36 measured main-group bond enthalpies (nearly all to H, halogens or alkyls, and none of them to Ga or In), ωB97M-V is off by a mean of 10 kJ/mol (3.1%), and passes the marks that were set beforehand.", "check_of_the_search": "Of 139 random reactions that were searched again, with 2.5 times the effort and other random starts, 0 of 263 species and 2 of 32 saddles came out over 4 kJ/mol lower. The largest fall in a barrier was 41 kJ/mol (13%). The reaction enthalpies moved by a mean of 0.1 kJ/mol (0.04%). That leaves out 1 whose repeat hadn't ended.", "products_less_reactants": {"enthalpy_at_298_K_kJ_per_mol": {"ωB97M-V": 515.4, "PBE0-D3(BJ)": 499.4, "r²SCAN-D4": 502.2, "ωB97M(2)": 504.4, "CCSD(T)": 512.5}, "agreement": "The 5 values agree on its sign. They span 16 kJ/mol, or 3% of ωB97M-V's.", "its_parts_kJ_per_mol": {"ωB97M-V electronic energy": 524.2, "spin–orbit shift": 0.0, "PBE0-D3(BJ) zero-point energy": -7.3, "heating to 298 K": -1.5}, "PBE0-D3(BJ)_entropy_at_298_K_J_per_mol_K": 198, "ωB97M-V_Gibbs_energy_at_1_bar_kJ_per_mol": {"298 K": 456, "500 K": 413, "700 K": 369}, "D3(BJ)_dispersion's_part_of_PBE0's_value_kJ_per_mol": 7.7}, "the_broken_bond_in_PBE0-D3(BJ)": {"ligand": "tfac", "binds": "by 2 of its 2 possible donor atoms", "distances_Å": {"Sr–O": [2.382, 2.384]}, "sum_of_those_bonds'_orders": 0.27, "ligand's_intrinsic_charge_e": -0.92, "ligand's_Bader_charge_e": -0.86, "electronic_energy_to_part_the_unrelaxed_fragments_kJ_per_mol": 553, "their_relaxation_afterwards_kJ_per_mol": {"the rest": -1, "the ligand": -46}}, "ceilings_on_the_rate": {"method": "A rough ceiling, as no path was searched: the equilibrium constant, times the rate at which the two products would rejoin if every collision of hard spheres 5 Å across did so, and at most kT/h. A barrier to rejoining, a change of spin or the need to line up makes the real rate lower, perhaps by powers of ten. It's the forward rate alone, in the high-pressure limit, so a small molecule at a reactor's pressure can be far slower, and a surface far faster. The rates aren't checked against measurements, and an error of 10 kJ/mol changes one 8-fold at 300 °C. The methods share their entropies, whose error can be tenfold too, and isn't in the spread.", "200 °C": {"log10_of_the_rate_per_s": {"ωB97M-V": -36.6, "PBE0-D3(BJ)": -34.9, "r²SCAN-D4": -35.2, "ωB97M(2)": -35.4, "CCSD(T)": -36.3}, "spread_across_methods_in_powers_of_ten": 1.8, "in_ωB97M-V": {"set_by": "the products' parting", "ΔH_kJ_per_mol": 513, "log10_of_the_prefactor_of_exp(−ΔH/RT)_per_s": 20.0}}, "300 °C": {"log10_of_the_rate_per_s": {"ωB97M-V": -26.6, "PBE0-D3(BJ)": -25.2, "r²SCAN-D4": -25.4, "ωB97M(2)": -25.6, "CCSD(T)": -26.4}, "spread_across_methods_in_powers_of_ten": 1.5, "in_ωB97M-V": {"set_by": "the products' parting", "ΔH_kJ_per_mol": 512, "log10_of_the_prefactor_of_exp(−ΔH/RT)_per_s": 20.0}}, "400 °C": {"log10_of_the_rate_per_s": {"ωB97M-V": -19.6, "PBE0-D3(BJ)": -18.4, "r²SCAN-D4": -18.6, "ωB97M(2)": -18.7, "CCSD(T)": -19.4}, "spread_across_methods_in_powers_of_ten": 1.2, "in_ωB97M-V": {"set_by": "the products' parting", "ΔH_kJ_per_mol": 511, "log10_of_the_prefactor_of_exp(−ΔH/RT)_per_s": 20.0}}}, "species": [{"species": "Sr(tfac)2", "name": "bis(trifluoroacetylacetonato)strontium", "formula": "C10H8F6O4Sr", "spin": "singlet", "starts_relaxed": {"by the learned potential": 32, "by DFT, until clearly higher": 3}, "in_PBE0-D3(BJ)": {"bonds_to_the_centre": [{"ligand": "tfac", "count": 2, "binds": "by 2 of its 2 possible donor atoms", "distances_Å": {"Sr–O": [2.382, 2.384]}, "sum_of_those_bonds'_orders": 0.27, "ligand's_intrinsic_charge_e": -0.92}], "angles_degrees": {"O–Sr–O": [74, 126, 129, 134]}, "centre's_charge_e": {"intrinsic": 1.85, "Bader": 1.72}, "dipole_moment_D": 3.94, "highest_filled_level_eV": -7.14, "orbital_gap_eV": 5.15, "zero_point_energy_kJ_per_mol": 467.8, "entropy_at_298_K_J_per_mol_K": 677, "strongest_harmonic_infrared_bands_[cm⁻¹,km/mol]": [[1185, 484], [1325, 811], [1535, 699], [1577, 565], [1683, 1309]], "atoms_Å": "Sr 0.000 0.000 0.000; F 4.188 -1.247 -2.508; C 4.054 -1.944 -1.376; F 4.823 -1.366 -0.449; F 4.544 -3.168 -1.597; C 2.583 -1.940 -0.922; O 2.133 -0.787 -0.715; C 1.939 -3.162 -0.796; C 0.594 -3.318 -0.389; C 0.033 -4.708 -0.303; O -0.177 -2.373 -0.091; H 2.502 -4.052 -1.024; H 0.758 -5.475 -0.567; H -0.831 -4.781 -0.966; H -0.328 -4.882 0.712; F -2.250 3.905 -2.247; C -2.979 3.421 -1.238; F -3.918 2.626 -1.759; F -3.601 4.453 -0.660; C -2.084 2.620 -0.274; O -1.501 1.657 -0.828; C -2.023 3.033 1.049; C -1.250 2.399 2.049; C -1.283 2.963 3.439; O -0.530 1.387 1.861; H -2.603 3.895 1.333; H -1.620 2.186 4.128; H -1.929 3.833 3.528; H -0.267 3.232 3.735"}}, {"species": "Sr(tfac)", "name": "(trifluoroacetylacetonato)strontium", "formula": "C5H4F3O2Sr", "spin": "doublet", "⟨S²⟩_in_ωB97M-V": 0.75, "starts_relaxed": {"by the learned potential": 24, "by DFT, until clearly higher": 2}, "in_PBE0-D3(BJ)": {"bonds_to_the_centre": [{"ligand": "tfac", "count": 1, "binds": "by 2 of its 2 possible donor atoms", "distances_Å": {"Sr–O": [2.345, 2.346]}, "sum_of_those_bonds'_orders": 0.26, "ligand's_intrinsic_charge_e": -0.96}], "angles_degrees": {"O–Sr–O": [74]}, "centre's_charge_e": {"intrinsic": 0.96, "Bader": 0.88}, "centre's_intrinsic_spin_population": 0.96, "dipole_moment_D": 2.89, "highest_filled_level_eV": -3.57, "orbital_gap_eV": 1.53, "zero_point_energy_kJ_per_mol": 233.9, "entropy_at_298_K_J_per_mol_K": 458, "strongest_harmonic_infrared_bands_[cm⁻¹,km/mol]": [[1187, 190], [1216, 172], [1327, 322], [1580, 223], [1685, 677]], "atoms_Å": "Sr 0.000 0.000 0.000; F -2.114 -4.438 -0.906; C -2.303 -3.582 -1.914; F -2.285 -4.287 -3.049; F -3.526 -3.062 -1.782; C -1.244 -2.467 -1.868; O -1.262 -1.807 -0.800; C -0.412 -2.309 -2.964; C 0.597 -1.324 -3.042; C 1.437 -1.250 -4.281; O 0.844 -0.492 -2.133; H -0.541 -2.974 -3.803; H 1.346 -0.250 -4.711; H 1.160 -1.993 -5.025; H 2.485 -1.383 -4.005"}}, {"species": "tfac", "name": "the neutral radical of the trifluoroacetylacetonato ligand", "formula": "C5H4F3O2", "smiles": "CC(=O)C=C([O])C(F)(F)F", "spin": "doublet", "⟨S²⟩_in_ωB97M-V": 0.773}], "run_times": ["search over shapes, conformers and spins, with the learned potential OrbMol-v2, 3 runs (14 to 29 atoms): 53 to 134 s each on 4 vCPUs (AMD EPYC, Intel Xeon).", "PBE0-D3(BJ) relaxations and vibrations, in the DFT code (29 atoms): 1,145 s on 16 vCPUs (AMD EPYC).", "single points in four functionals, with PBE0's charges and bond orders, in the DFT code (29 atoms): 342 s on 16 vCPUs (AMD EPYC).", "PBE0-D3(BJ) relaxations and vibrations, in the DFT code, 2 runs (14 to 15 atoms): 89 to 750 s each on 8 vCPUs (AMD EPYC).", "single points in four functionals, with PBE0's charges and bond orders, in the DFT code, 2 runs (14 to 15 atoms): 87 to 470 s each on 8 vCPUs (AMD EPYC).", "PBE0 single points without and with spin–orbit coupling, in the DFT code (29 atoms): 33 s on 16 vCPUs (AMD EPYC).", "CCSD(T) in a triple-zeta basis, and MP2 in a quadruple-zeta one, in the DFT code, 2 runs (15 to 29 atoms): 85 to 147 s each on one H200.", "PBE0 single points without and with spin–orbit coupling, in the DFT code (15 atoms): 199 s on 8 vCPUs (Intel Xeon).", "PBE0 single points without and with spin–orbit coupling, in the DFT code (14 atoms): 181 s on 4 vCPUs (AMD EPYC).", "CCSD(T) in a triple-zeta basis, and MP2 in a quadruple-zeta one, in the DFT code, in which at least one calculation stopped for want of memory (14 atoms): 217 s on 16 vCPUs (AMD EPYC).", "CCSD(T) in a triple-zeta basis, and MP2 in a quadruple-zeta one, in the DFT code (14 atoms): 1,114 s on 32 vCPUs (AMD EPYC).", "PBE0-D3(BJ) single points of the two unrelaxed fragments, in the DFT code (15 atoms): 29 s on 16 vCPUs (AMD EPYC)."]}